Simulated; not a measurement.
{"formula": "BaF2", "space_group": "P6_3/mmc", "property": "refractive index and optical absorption", "method": {"name": "r²SCAN by independent particles, moved to HSE06's gap, without excitons, local fields, phonons or spin–orbit coupling", "program": "dft", "known_error": "In our tests on 54 crystals with direct gaps over 1.2 eV, it missed the refractive index measured below the gap by 3% on average, while Abbe numbers were about a quarter too high, and absorption near the edge was often only half the measured."}, "notes": ["The onsets rest on HSE06's gap, which is too narrow in such halides, and leave out excitons, which lower a real edge and so take back part of that error. In our tests on five, that gap lay from 1.5 eV under the measured edge of absorption to 0.3 above it.", "The remaining notes are on the crystal's structure and ground state.", "A real form can lie above another if it is made at high pressure or temperature. DFT can also misrank two forms, as r²SCAN puts rutile above anatase, and hcp Co above bcc.", "The gap of a halide in r²SCAN is typically 25 to 35% too narrow, by our tests."], "values": {"refractive_index_at_long_wavelengths": 1.59, "electronic_permittivity": 2.52, "refractive_index_at_589_nm": 1.6, "refractive_index_at_589_nm_by_polarisation": {"across c": 1.61, "along c": 1.58}, "birefringence_at_long_wavelengths": 0.028, "birefringence_at_589_nm": 0.029, "abbe_number": 88, "onset_of_direct_absorption_at_1_per_μm_eV": 8.67, "onset_above_band_gap_eV": 0.68, "onset_of_direct_absorption_at_10_per_μm_eV": 8.94, "direct_absorption_at_589_nm_per_μm": 0, "efficiency_of_an_ideal_solar_cell_0.5_μm_thick_by_direct_absorption_percent": 0.0}, "measured": ["Measured on BaF2 (Fm-3m): electronic permittivity 2.16.", "Measured on BaF2 (fluorite, Fm-3m): electronic permittivity 2.15 (298 K).", "Measured on BaF2 (Fm-3m): electronic permittivity 2.15.", "Measured on BaF2 (Fm-3m): refractive index 1.49 (at 325 nm).", "Measured on BaF2 (Fm-3m): refractive index 1.42 (at 10000 nm).", "Measured on BaF2 (Fm-3m): refractive index 1.458 (at 4000 nm).", "Measured on BaF2 (cubic, Fm-3m): refractive index 1.475 (at 589 nm).", "Measured on BaF2 (Fm-3m): refractive index 1.5 (emission peak 310 nm).", "Measured on BaF2 (phase not stated): refractive index 1.475 (wavelength not clearly stated).", "Measured on BaF2 (Fm-3m): refractive index 1.5 (at 2500 nm).", "Measured on BaF2 (Fm-3m): refractive index 1.48 (average index)."], "structure": {"cell": {"a": 4.403, "c": 6.009}, "sites": [["Ba", "2c", "1/3", "2/3", 0.25], ["F", "2a", 0, 0, 0], ["F", "2d", "1/3", "2/3", 0.75]], "relaxed_in": "r²SCAN", "starting_structure": "a calculated one from the Materials Project"}, "ground_state": {"method": "r²SCAN", "program": "dft", "energy_above_hull_meV_per_atom": 95, "magnetic_order": "none"}, "notes_on_the_results": {"notes": ["Every transition is moved up by 1.36 eV, which makes the least direct gap 8.17 eV, as in HSE06. The band gap in HSE06 is 7.99 eV, and without phonons nothing is absorbed between the two.", "The transition across r²SCAN's least direct gap, at K, is forbidden or nearly so: its Kane energy 2|p|²/m is under 0.01 eV. The first transition at that point whose mean Kane energy is 1 eV or more lies 0.54 eV higher.", "Direct absorption that is under 1 per μm, but can still matter in a thick piece, begins at the least direct gap of 8.17 eV.", "The polarisations' onsets lie close together: their spread, from where one reaches 1 per μm to where all do, is 0.06 eV.", "Up to 15 eV, the mean ε₂, smoothed, has peaks of 3.6 at 11.9 eV, 2.7 at 13.6 eV and 3.1 at 14.4 eV.", "The remaining notes are on the crystal's structure and ground state.", "The crystal lies 95 meV per atom above another structure of this formula, a measured one (COD 9009004) in space group Fm-3m."]}, "run_times": {"this_property": ["HSE06 single point with band energies (6 atoms, 75 k-points, bands at 2 k-points): 8 s on 16 vCPUs (AMD EPYC).", "r²SCAN single point with independent-particle optics, 2 runs (6 atoms, 245 k-points): 6 s (1 k-point for the optics, 26 empty bands) and 3.7 min (35 empty bands) on 4 vCPUs (AMD EPYC).", "Together these used 17 vCPU-minutes."]}}